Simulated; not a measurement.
{"formula": "FrMoCl6", "space_group": "C2/c", "property": "refractive index and optical absorption", "method": {"name": "r²SCAN+U+rVV10 by independent particles, moved to HSE06's gap, without excitons, local fields, phonons or spin–orbit coupling", "program": "dft", "known_error": "We have no test on magnets, and in our tests on 54 other crystals with direct gaps over 1.2 eV, it missed the refractive index measured below the gap by 3% on average."}, "notes": ["In a magnet one shift for all transitions is crude, and those within an ion's own shell, which colour many such crystals, are missing.", "Spin–orbit coupling, which is left out, may change the gap and this spectrum.", "The onsets share the error of HSE06's gap. In our one test on a magnet of a 4d or 5d metal HSE06's gap was about 2 eV wider than the measured one, and in 44 magnetic insulators of 3d metals it missed by 0.7 eV on average.", "Coordinates of k are in the reciprocal axes of the conventional cell.", "The remaining notes are on the crystal's structure and ground state.", "Nearly all the compounds of Fr from which the hull is built are copies of like elements' compounds, so a missing competing phase is likelier than usual.", "r²SCAN+U+rVV10 can choose the wrong magnetic order, or give one to a crystal that really has none."], "caution": "The crystal's structure or ground state is in some doubt; see the notes after the results.", "values": {"refractive_index_at_long_wavelengths": 2.18, "electronic_permittivity": 4.74, "refractive_index_at_589_nm": 2.78, "refractive_index_at_589_nm_by_polarisation": {"nearly perpendicular to the ab plane": 2.58, "at 8° from a": 2.83, "along b": 2.91}, "birefringence_at_long_wavelengths": 0.065, "birefringence_at_589_nm": 0.338, "abbe_number": null, "onset_of_direct_absorption_at_1_per_μm_eV": 1.45, "onset_above_band_gap_eV": 0.24, "onset_of_direct_absorption_at_10_per_μm_eV": 2.24, "direct_absorption_at_589_nm_per_μm": 4.9, "efficiency_of_an_ideal_solar_cell_0.5_μm_thick_by_direct_absorption_percent": 22.2}, "structure": {"cell": {"a": 12.064, "b": 6.24, "c": 12.328, "beta": 101.55}, "sites": [["Fr", "4e", 0, 0.1095, 0.25], ["Mo", "4c", 0.25, 0.25, 0], ["Cl", "8f", 0.0806, 0.3906, 0.9001], ["Cl", "8f", 0.155, 0.0579, 0.5398], ["Cl", "8f", 0.2148, 0.4167, 0.1612]], "relaxed_in": "r²SCAN+U+rVV10 (U = 2.7 eV on Mo)", "starting_structure": "a guess, made by putting other elements into another crystal's structure, with its cell estimated from like compounds, by learned potentials and a fit to DFT's volumes"}, "ground_state": {"method": "r²SCAN+U+rVV10", "program": "dft", "energy_above_hull_meV_per_atom": 3, "magnetic_order": "ferromagnetic", "kind_of_order_is_decided_in_this_method": false}, "notes_on_the_results": {"notes": ["Every transition is moved up by 0.45 eV, which makes the least direct gap 1.28 eV, as in HSE06. The band gap in HSE06 is 1.21 eV, and without phonons nothing is absorbed between the two.", "The transition across r²SCAN+U+rVV10's least direct gap, at the zone-boundary point k = (1, 0, 0), is forbidden or nearly so: its Kane energy 2|p|²/m is under 0.01 eV. The first transition at that point whose mean Kane energy is 1 eV or more lies 1.06 eV higher.", "Some polarisation reaches 1 per μm at 1.42 eV, and at 1.63 eV all of them do, a spread of 0.21 eV. The first polarisation lies along b and the last nearly perpendicular to the ab plane, 90° apart.", "Up to 8 eV, the mean ε₂, smoothed by 0.1 eV, has peaks of 0.52 at 1.6 eV, 3.9 at 3.2 eV, 3.8 at 5.8 eV and 5.1 at 7.2 eV.", "Light of 589 nm lies above the direct gap, so the index there is the real part of a complex one, which we haven't tested and which can change fast with the wavelength. The mean index doesn't rise from 656 nm to 486, where it is 2.41 and 2.31, so it has no Abbe number.", "Sunlight (AM1.5G) offers 39.7 mA/cm² above the band gap of 1.21 eV, of which a film 500 nm thick on a mirror, with no reflection at its front, absorbs 26.8 by direct transitions. With only the radiative loss of a perfect absorber with that gap, a film's efficiency would be 22.2%.", "The remaining notes are on the crystal's structure and ground state.", "The magnetic order is undecided, since the lowest states are too close to rank with confidence.", "The gap depends on the order: in r²SCAN+U+rVV10 and on the same k-points, another state, with opposed spins and no net moment, has a gap that is 0.11 eV wider.", "The gap in r²SCAN+U+rVV10 may be too narrow, but a U on Mo or W can also open a gap in a crystal that is really a metal."]}, "run_times": {"this_property": ["HSE06 single point with band energies, 2 runs (16 atoms, 15 k-points, bands at 5 k-points, spin-polarised): 49 to 77 s each on 32 vCPUs (Intel Xeon).", "PBEsol+U single point, 2 runs (16 atoms, 9 k-points, spin-polarised): 28 to 36 s each on 4 vCPUs (Intel Xeon).", "PBEsol+U search for the lowest filling of the orbitals (16 atoms, 9 k-points, spin-polarised, light settings): 3.5 min on 4 vCPUs (Intel Xeon).", "r²SCAN+U+rVV10 single point with independent-particle optics, 2 runs (16 atoms, 96 k-points, spin-polarised): 91 s (1 k-point for the optics, 36 empty bands) and 31 min (91 empty bands, k·p interpolation between the k-points) on 16 vCPUs.", "Together these used 10 vCPU-hours."]}}